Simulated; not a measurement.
{"formula": "K3CeBi2Se6", "space_group": "C2/m", "property": "relaxed structure and formation energy", "method": {"name": "r²SCAN+rVV10", "program": "dft", "known_error": "On compounds with a large volume per atom in our tests, it missed measured formation enthalpies by 0.06 eV per atom and volumes by 1.7% on average. Its competing phases and elements may have used any of our builds. Put on one zero, their energies agreed within 0.13 meV per atom in nine of ten, but about one magnetic run in fifty ended in another state."}, "notes": ["A learned potential took the relaxation's first steps, and DFT finished it. No distortion of lower symmetry was looked for, except any that an order of spins or orbitals brings, so the crystal may be unstable against one.", "The values with spin–orbit coupling rest on a further run, with no atom moved and the spins started along c. All the others leave it out. In our tests on four compounds of Pb, formation energies lay 0.12 eV per atom below measured enthalpies on average without the coupling, and 0.03 below with it.", "The hull is built from a list of measured and predicted phases of these elements, in the same method. Most of those were relaxed by a learned potential and then loosely by DFT, which in a few left the potential's cell as it was.", "Without spin–orbit coupling, which lowers free atoms of Tl, Pb, Bi and Po, the cohesive energy is too high.", "A label such as K1 counts that element's sites, in the structure's order.", "The formation energy is relative to bcc K, fcc Ce, rhombohedral Bi and trigonal Se.", "Our list of phases has no other structure of this formula, so none was compared.", "r²SCAN leaves the 4f electron of trivalent Ce at the Fermi level, which can make an insulator a metal. A partly filled 4f shell has several states in r²SCAN, and a calculation can end in one that is up to 0.1 eV per atom above the lowest.", "Its two gaps alone don't show whether spin–orbit coupling has inverted the bands.", "With spin–orbit coupling a gap in r²SCAN+rVV10 is usually too narrow, unless the bands are inverted, so it needn't be nearer the real one than the gap without.", "r²SCAN+rVV10 can choose the wrong magnetic order, or give one to a crystal that really has none.", "The moment on Ce is the spin alone, without the orbital moment, which opposes the spin and is usually larger."], "caution": "Some of these results are doubtful; see the notes after them.", "values": {"formation_energy_eV_per_atom": -1.296, "energy_above_hull_meV_per_atom": 0, "cohesive_energy_eV_per_atom": 3.66, "band_gap_eV": 0.97, "gap_is_direct": true, "least_direct_gap_eV": 0.97, "density_g_per_cm3": 5.24, "volume_Å3_per_atom": 30.35, "magnetic_order": "ferromagnetic", "kind_of_order_is_decided_in_this_method": false, "net_moment_μB_per_formula_unit": 1.0, "formation_energy_with_spin_orbit_eV_per_atom": -1.243, "band_gap_with_spin_orbit_eV": 0.38, "dimensions_of_bonding": 3, "is_polar": false, "nearest_neighbours_Å": {"Bi–Se": 2.96, "Ce–Se": 2.99, "K–Se": 3.27}, "neighbours": {"K1": "6 Se (2 at 3.27 and 4 at 3.30 Å) [KSe₆ octahedron, angles 81 to 99°]", "K2": "6 Se (2 at 3.27 and 4 at 3.30 Å) [KSe₆ octahedron, angles 81 to 99°]", "Ce": "6 Se at 2.99 Å [CeSe₆ octahedron]", "Bi": "6 Se at 2.96 Å [BiSe₆ octahedron]", "Se1": "2 Bi at 2.96 Å, 1 Ce at 2.99 Å and 3 K (1 at 3.27 and 2 at 3.30 Å)", "Se2": "2 Bi at 2.96 Å, 1 Ce at 2.99 Å and 3 K (1 at 3.27 and 2 at 3.30 Å)"}, "lowest_mixture_of_other_formulas": [{"formula": "KBiSe2", "space_group": "R-3m", "share_of_atoms": 0.667, "formation_energy_eV_per_atom": -0.928}, {"formula": "KCeSe2", "space_group": "R-3m", "share_of_atoms": 0.333, "formation_energy_eV_per_atom": -2.028, "structure_is_by_analogy": true}], "energy_above_that_mixture_meV_per_atom": -1}, "structure": {"cell": {"a": 7.444, "b": 12.894, "c": 7.985, "beta": 108.11}, "sites": [["K", "2a", 0, 0, 0], ["K", "4g", 0, 0.3328, 0], ["Ce", "2d", 0, 0.5, 0.5], ["Bi", "4h", 0, 0.1666, 0.5], ["Se", "4i", 0.2355, 0, 0.7156], ["Se", "8j", 0.2399, 0.3318, 0.7152]], "relaxed_in": "r²SCAN+rVV10", "before_relaxation": {"source": "a calculated one from the Alexandria database", "space_group": "C2/m", "cell": {"a": 7.536, "b": 13.052, "c": 8.11, "beta": 108.02}, "sites": [["K", "2a", 0, 0, 0], ["K", "4g", 0, 0.3312, 0], ["Ce", "2d", 0, 0.5, 0.5], ["Bi", "4h", 0, 0.1664, 0.5], ["Se", "4i", 0.2363, 0, 0.7118], ["Se", "8j", 0.2373, 0.3329, 0.7109]]}}, "notes_on_the_results": {"notes": ["Through its 6 Se, Ce shares edges with 6 Bi. Through its 6 Se, Bi shares edges with 3 Ce and 3 Bi. That count leaves out K.", "The magnetic order is undecided, since the states that were compared may fill their orbitals differently.", "The band gap is direct, at the zone-boundary point k = (0, 0, 0.5). Both edges of the gap belong to the majority spin. The valence bands are as high at the zone-boundary point k = (0, 1, 0), to within 0.01 eV. Here k is in the reciprocal axes of the conventional cell.", "Beside the open 4f shell of trivalent Ce, the gap in r²SCAN+rVV10 usually opens at the 4f levels, and one of this size was typically a third of HSE06's in our tests."]}, "run_times": {"relaxation_and_ground_state": ["The learned potential PET-MAD, first guess at the structure, which DFT may not use (12 atoms): 15 s on 4 vCPUs (AMD EPYC).", "r²SCAN+rVV10 single point, 3 runs (12 atoms, spin-polarised): from 86 s (36 k-points, light settings) to 11 min (3×3×3 k-mesh) on 4 vCPUs (Intel Xeon), summing to 20 min.", "r²SCAN+rVV10 single point, 10 runs (spin-polarised): from 19 s (12 atoms, 42 k-points, light settings) to 8.2 min (24 atoms, 60 k-points) on 16 vCPUs, summing to 32 min.", "r²SCAN+rVV10 relaxation, with its SCF unconverged (12 atoms, 60 k-points, spin-polarised): 2.1 min on 16 vCPUs (AMD EPYC).", "r²SCAN+rVV10 relaxation (12 atoms, 60 k-points, spin-polarised, 6 steps): 5.8 min on 16 vCPUs (AMD EPYC).", "r²SCAN+rVV10 single point (12 atoms, 32 k-points, light settings): 12 s on 4 vCPUs (Intel Xeon).", "r²SCAN+rVV10 single point, 2 runs (24 atoms, spin-polarised, light settings): 13 s (20 k-points) and 16 s (18 k-points) on 16 vCPUs (AMD EPYC).", "r²SCAN+rVV10 single point with band energies, 5 runs (12 atoms, spin-polarised): from 2.8 min (32 k-points, bands at 13 k-points) to 4.5 min (5×5×5 k-mesh, bands at 138 k-points) on 16 vCPUs, summing to 18 min.", "r²SCAN+rVV10 single point with band energies (12 atoms, 5×5×5 k-mesh, bands at 138 k-points, spin-polarised): 4.1 min on 32 vCPUs (Intel Xeon).", "r²SCAN+rVV10+SOC single point with band energies, 2 runs (12 atoms, 32 k-points): 9.5 min (bands at 13 k-points) and 14 min (with a search for the band edges over many further k-points) on 16 vCPUs (AMD EPYC).", "Together these used 26 vCPU-hours."]}}